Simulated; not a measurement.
{"formula": "CdZnSe2", "space_group": "Pmn2_1", "property": "point defect", "of": {"defect": "In on Cd's site"}, "method": {"name": "r²SCAN+rVV10 supercell at one k-point, searched from several starting structures in PBEsol, corrected for its size, and set against HSE06's band edges", "program": "VASP 6.6.1, with our DFT code for the band edges and the permittivity, and pydefect 0.10.1 for the correction", "known_error": "Twenty donors' levels were 0.15 eV from measured ones on average, but the seven deeper than 0.1 eV were 0.4 off and the worst 1.4; formation energies were 0.5 eV off for Schottky and Frenkel pairs, nearly all in halides, and a like calculation of neutral oxygen vacancies was 0.8 eV off."}, "notes": ["Charges from +1 to −1 were calculated, in a supercell of 48 atoms whose images lie 9.9 Å apart. There, at one mean-value k-point, away from Γ, VASP relaxed twelve defect structures with PBEsol, and then, with r²SCAN+rVV10, the best at each charge that the defect held. A relaxation stops, often at its first step in the second functional, once it is predicted to gain under 4 meV more in the first or 8 meV in the second, and that gain is counted. One that runs out of steps may have up to 50 meV left. The size correction (after Kumagai and Oba) uses a static permittivity of 9.4 to 9.8 by axis.", "Only the nearest neighbours are listed, so longer bonds may be left out.", "The remaining notes are on the crystal's structure and ground state.", "The gap in r²SCAN+rVV10 is typically 20 to 30% too narrow, by our tests."], "values": {"host_band_gap_eV": 1.85, "stable_charges": [1, 0], "transition_levels": [{"charges": "+1/0", "above_valence_band_eV": 1.83, "below_conduction_band_eV": 0.02, "kind": "shallow donor"}], "formation_energy_with_fermi_level_at_valence_band_top_eV": {"+1": -1.12, "0": 0.71, "-1": 3.16}, "formation_energy_with_fermi_level_in_mid_gap_eV": -0.2, "growth_for_these_energies": {"favours_the_defect": "most", "chemical_potentials_from_elements_at_0_K_eV": {"In": 0.0, "Cd": -0.14}, "in_equilibrium_with": ["the phases into which the crystal would decompose, in its place", "solid CdSe from the Materials Project", "solid InSe from the Materials Project"]}}, "structure": {"cell": {"a": 4.119, "b": 7.26, "c": 6.751}, "sites": [["Cd", "2a", 0, 0.0935, 0], ["Zn", "2a", 0, 0.4228, 0.4973], ["Se", "2a", 0, 0.1042, 0.6106], ["Se", "2a", 0, 0.4351, 0.1325]], "relaxed_in": "r²SCAN+rVV10", "starting_structure": "a calculated one from the Alexandria database"}, "ground_state": {"method": "r²SCAN+rVV10", "program": "our DFT code", "energy_above_hull_meV_per_atom": 17, "magnetic_order": "none"}, "notes_on_the_results": {"notes": ["Aligned by the mean electrostatic potential, HSE06's valence-band top lies 0.29 eV below r²SCAN+rVV10's, and its conduction-band bottom 0.25 eV above r²SCAN+rVV10's, whose gap is 1.31 eV with the supercell's settings. Unless it is said below, a deep level stays put while those edges move, so its depth changes by that edge's shift.", "The level (+1/0) is shallow: no deeper state of its electron was found by a search that began in PBEsol, and a hydrogen-like model with a calculated band mass of 0.12 free-electron masses binds it by roughly 0.019 eV. No negative state was found to be stable in the gap (though the crossing (+1/−1) lies only 0.29 eV inside the conduction band).", "At a charge of +1, it has 4 Se at 2.55 to 2.60 Å, where Cd had 4 Se at 2.63 Å.", "At a charge of −1 it or the atoms near it can rearrange, but the best such structure that was found misses being stable by 0.60 eV where it comes nearest: it has 4 Se at 2.84 to 3.17 Å, where Cd had 4 Se at 2.63 Å, and lies 0.5 Å off the site, and one Se atom has moved 1.0 Å away from the defect's site.", "These energies put the crystal 17 meV per atom above its competing phases of other formulas, which is within the functional's error, so it is taken as level with them, which narrows the chemical potentials' range or fixes them.", "With the Fermi level less than 1.12 eV above the valence-band top its energy is below zero, so it would form until it had pushed the Fermi level back.", "The remaining notes are on the crystal's structure and ground state.", "Another structure of this formula, one built by analogy in space group I-42d, lies 13 meV per atom below the crystal."]}, "run_times": {"this_property": ["Our DFT code, r²SCAN single point, 2 runs (8 atoms): 6 s (54 k-points) and 13 s (180 k-points) on 4 vCPUs (AMD EPYC).", "Our DFT code, r²SCAN single point with band energies, 3 runs (8 atoms): from 7 s (54 k-points, bands at 4 k-points) to 16 s (108 k-points, bands at 4 k-points) on 4 vCPUs (AMD EPYC), summing to 36 s.", "Our DFT code, HSE06 single point (8 atoms, 108 k-points): 83 s on 16 vCPUs (AMD EPYC).", "Our DFT code, r²SCAN DFPT Γ-point phonons, permittivity and Born charges with their ground state (8 atoms, 128 k-points, further k-points of its own for the field's response): 2.5 min on 16 vCPUs (AMD EPYC).", "pydefect, finite-size charge corrections, 17 runs: 2 to 3 s each on 4 vCPUs (AMD EPYC), summing to 38 s.", "Its runs, timed or not, include those on the perfect crystal, and any on an element, but not those behind its hull of competing phases."]}}